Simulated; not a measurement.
{"formula": "Ca2MoF8", "space_group": "C2/m", "property": "a calculation that gave no result", "of": {"calculation": "magnetocrystalline anisotropy", "settings": {"functional": "r2SCAN", "self-consistent": false}}, "method": {"name": "magnetocrystalline anisotropy, for the crystal as relaxed in r²SCAN+U (U = 2.7 eV on Mo)", "program": "dft"}, "notes": ["The remaining notes are on the crystal's structure and ground state.", "The gap in r²SCAN+U may be too narrow, but a U on Mo or W can also open a gap in a crystal that is really a metal.", "r²SCAN+U can choose the wrong magnetic order, or give one to a crystal that really has none."], "caution": "The crystal's structure or ground state is in some doubt; see the notes after the results.", "structure": {"cell": {"a": 11.343, "b": 3.664, "c": 8.031, "beta": 105.85}, "sites": [["Ca", "4i", 0.2368, 0, 0.6888], ["Mo", "2a", 0, 0, 0], ["F", "4i", 0.0812, 0, 0.8103], ["F", "4i", 0.184, 0, 0.1275], ["F", "4i", 0.329, 0, 0.4687], ["F", "4i", 0.4497, 0, 0.8579]], "relaxed_in": "r²SCAN+U (U = 2.7 eV on Mo)", "starting_structure": "a calculated one from the Alexandria database"}, "ground_state": {"method": "r²SCAN+U", "program": "dft", "energy_above_hull_meV_per_atom": 71, "magnetic_order": "ferromagnetic", "kind_of_order_is_decided_in_this_method": false}, "notes_on_the_results": {"notes": ["The anisotropy is not settled, since second variation couldn't be solved, and self-consistent runs alone aren't made for an order of so low a symmetry. The finest k-mesh has 81 points, with a smearing of 0.05 eV.", "The remaining notes are on the crystal's structure and ground state.", "The magnetic order is undecided, since the lowest states are too close to rank with confidence.", "The gap depends on the order: in r²SCAN+U and on the same k-points, another state, with opposed spins and no net moment, has a gap that is 0.07 eV wider.", "A U works against bonds between atoms of Mo or W, and favours moments in their place. In this crystal, atoms of Mo or W have moments, and their polyhedra share edges or faces. Not all such neighbours really bond. But if these do, their moments, their couplings and the gap may be false, and a form with shorter bonds may be more stable."]}, "run_times": {"this_calculation": ["r²SCAN single point with force-theorem magnetic anisotropy, stopped by an error (11 atoms, 81 k-points, spin-polarised): 19 s on 16 vCPUs (AMD EPYC).", "r²SCAN single point (11 atoms, 81 k-points, spin-polarised): 22 s on 4 vCPUs (AMD EPYC).", "pymatgen, Ewald sums of magnetic dipoles: 1 s on 4 vCPUs (AMD EPYC).", "Together these used 6.6 vCPU-minutes."]}}